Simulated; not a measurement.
{"formula": "Ca2NbN3", "space_group": "C2/c", "property": "surface energy and band edges", "of": {"face": "(1 1 0)", "termination": "Ca, with N at 0.27 Å and Ca at 0.91 Å beneath it as cut"}, "method": {"name": "r²SCAN on a slab, with HSE06 for the band edges that are marked so", "program": "dft", "known_error": "In our tests on ten faces, ionisation energies were on average 0.4 eV off in HSE06 and 0.8 in r²SCAN, and up to 1.1 and 1.7 too low (MgO), and seven faces' affinities 0.3 and 0.4 eV off on average, and up to 0.9 and 1.2; the surface energy is untested."}, "notes": ["The band edges are the crystal's own, and leave out the face's states in the gap.", "The cut breaks 17.7 Ca–N (2.39 to 2.43 Å) bonds per nm², for the two new faces together.", "The slab is bare and stoichiometric. A learned potential (PET-OMat) chose its cut and starting positions, from which r²SCAN relaxed it, with its middle held. A reconstruction may have been missed.", "The remaining notes are on the crystal's structure and ground state.", "The gap in r²SCAN is typically 20 to 30% too narrow, by our tests."], "caution": "Some of these results are doubtful; see the notes after them.", "structure": {"cell": {"a": 10.343, "b": 6.724, "c": 5.949, "beta": 116.94}, "sites": [["Ca", "8f", 0.1672, 0.0837, 0.0798], ["Nb", "4e", 0, 0.4195, 0.25], ["N", "4e", 0, 0.1332, 0.25], ["N", "8f", 0.1416, 0.4385, 0.0617]], "relaxed_in": "r²SCAN", "starting_structure": "a guess, made by putting other elements into another crystal's structure, and relaxing or resizing it with learned potentials", "slab": {"atoms": 36, "thickness_A": 16.3, "surface_cell": {"a": 5.95, "b": 6.17, "gamma": 67.7}}}, "values": {"surface_energy_J_per_m2": 1.34, "ionisation_energy_eV": 2.23, "electron_affinity_eV": 0.79, "ionisation_energy_hse06_eV": 2.52, "electron_affinity_hse06_eV": 0.48, "gap_at_face_eV": 1.2, "empty_surface_states_below_conduction_bottom_eV": 0.23, "tensile_surface_stress_averaged_over_directions_N_per_m": 0.8, "outer_atoms_move_out_from_slab_middle_A": {"Ca": -0.06}}, "ground_state": {"method": "r²SCAN", "program": "dft", "energy_above_hull_meV_per_atom": 17, "magnetic_order": "none"}, "notes_on_the_results": {"notes": ["The lowest of the face's empty states lies only 1.03 eV under the vacuum level, and so may reach well outside the face.", "The remaining notes are on the crystal's structure and ground state.", "The crystal lies 17 meV per atom above another structure of this formula, one from our own calculations in space group Cc."]}, "run_times": {"this_property": ["The learned potential PET-OMat, first guess at the structure, which DFT may not use (12 atoms): 10 s on 4 vCPUs (AMD EPYC).", "The learned potential PET-OMat, screening and relaxations of candidate slabs, 3 runs (at most 128 atoms): from 51 s (1 face) to 6.8 min (13 faces) on 16 vCPUs (AMD EPYC), summing to 8.7 min.", "r²SCAN relaxation in a fixed cell, 8 runs (9 k-points, cell with vacuum): from 11 s (24 atoms, 7 steps) to 30 s (60 atoms, 6 steps) on 16 vCPUs (AMD EPYC), summing to 2.6 min.", "r²SCAN single point, 8 runs (cell with vacuum): from 9 s (24 atoms, 16 k-points) to 24 s (60 atoms, 12 k-points) on 16 vCPUs (AMD EPYC), summing to 2.2 min.", "r²SCAN single point, 7 runs: from 6 s (12 atoms, 54 k-points) to 21 s (36 atoms, 4 k-points, cell with vacuum) on 4 vCPUs (AMD EPYC), summing to 1.7 min.", "r²SCAN single point with band energies, 4 runs (cell with vacuum): from 43 s (60 atoms, 12 k-points, bands at 20 k-points) to 55 s (36 atoms, 16 k-points, bands at 29 k-points) on 16 vCPUs (AMD EPYC), summing to 3.1 min.", "r²SCAN single point with band energies, 2 runs (12 atoms, bands at 1 k-point): 7 s (36 k-points) and 9 s (80 k-points) on 4 vCPUs (AMD EPYC).", "HSE06 single point with band energies (12 atoms, 80 k-points, bands at 1 k-point): 21 s on 16 vCPUs (AMD EPYC).", "HSE06 single point, 4 runs (cell with vacuum): from 20 s to 38 s (both of those: 36 atoms, 4 k-points) on 16 vCPUs (AMD EPYC), summing to 1.8 min.", "Together these used 5.1 vCPU-hours.", "These runs were for 4 cuts of its faces together."]}}